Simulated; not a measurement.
{"subject": "A step of wet etching: the Ta–O bond of TaO(OH)₂–OTaO(OH)₂, attacked in water by F⁻, with 1 further water molecule", "context": "The cluster is a free molecule that stands for one site of Ta₂O₅, with no lattice to hold it. A metal starts with at most four neighbours here, fewer than it has in many solids, and so may react far more easily than its film. Its levels include its uptake of water, which is taken to be fast, so they aren't like for like with a nonmetal's. It can take up only the case's own few waters, which it shares with any second metal, so it may still have too few. The etchant is met in ammonium fluoride and buffered HF. Clusters and etchants are crossed systematically, so this needn't be a workable etch, and one step's rate isn't a film's etch rate.", "cluster_smiles": "[O]=[Ta]([OH])([OH])[O:2][Ta:1](=[O])([OH])[OH]", "etchant_smiles": "[F-:3]", "numbered_atoms": "1 is the centre, 2 leaves it, and 3 or an atom like it attacks. Protons on N, O, S and halogens are free to move, so the names are of the starting forms.", "total_charge": -1, "method": {"search": "A learned potential (OrbMol-v2), with a correction for the solvent that we fitted to DFT, searched at random for the complexes, intermediates and saddles, with protons passing directly or by way of the other molecules. It kept only paths on which the named etchant breaks the named bond, though a water may bind the centre too, and which leave the cluster's other bonds whole. So an attack by another of the molecules, on another bond or on a capping group may be faster. It also left out structures with a further bridge to a metal, which can be much lower. Most of that search ran on a quicker network that we taught to copy the potential, which then refined the lowest. A second search tried more of the waters on each metal, and other ways of sharing them and their protons, at the minima and saddles of the likelier paths, and a third did so again at those that then seemed to decide the barrier. DFT converged those that seemed clearly lower, and ωB97M-V chose among them. B3LYP-D4 binds each of a metal's ligands about 10 kJ/mol more weakly than ωB97M-V. That, and its liking for H₃O⁺, were then allowed for in choosing those forms, the paths and the side wells. All structures are closed shells, so no path by way of radicals, or of the solid's own electrons and holes, was searched.", "structures_and_vibrations": "B3LYP-D4 in PySCF, in a C-PCM continuum of water with SMD's radii (but at least 2 Å for metals), then converged the lowest candidates, followed each saddle downhill to both its ends by relaxations in short steps, and gave the vibrations, by differences of its forces. Its basis is def2-SVP on H to F, and def2-TZVP on heavier atoms without the main groups' f functions, with diffuse functions on N, chalcogens and halogens. Every structure, vibration and energy here is from DFT or beyond. ", "energies": "Final energies are single points by PySCF, in the def2-TZVPD basis with density fitting, in SMD's continuum of water at 25 °C, with SMD18's radii for Br and I and at least 2 Å for each metal. Elements past Kr have def2's scalar-relativistic core potentials, and there is no other relativity, no spin–orbit coupling and no counterpoise correction. The second continuum is C-PCM, with 1.2 times the van der Waals radii (1.32 Å for H, and at least 2.4 Å for metals) and no surface tensions. The values in a vacuum are on the same structures. There most ions with two or more negative charges don't bind their last electrons, which only the basis holds in. CCSD(T) is a composite estimate of its basis limit in a vacuum, with ωB97M-V's solvation energy added: Hartree–Fock in quadruple zeta, MP2's correlation extrapolated from triple and quadruple zeta (both by PySCF), and Psi4's DLPNO-CCSD(T) less its local MP2 in triple zeta, with its normal cut-offs, but for a tight one on pairs and looser ones on triples. The bases are jun-cc-pV(n+d)Z for H, B to F and Al to Cl, cc-pwCVnZ for the d block, and aug-cc-pwCVnZ less its highest diffuse shell for the heavier p block, with core potentials from Cu on. The d block's outer cores and the heavier p block's d shells are correlated, and other cores are frozen. On 14 small reactions of ours, the local approximation was 0.014 eV (0.6% of their mean size) from canonical CCSD(T) on average, and at most 0.04 eV (3%), and bound every complex a little too weakly.", "charges_and_bond_orders": "Charges, Wiberg's bond orders (both in intrinsic atomic orbitals) and frontier levels are ωB97M-V's in SMD. Atoms are numbered by their lines in that point's own structure, and angles are in degrees.", "free_energies": "A free energy adds to each method's energy the zero-point and thermal terms of a rigid rotor and harmonic oscillator, with Grimme's free-rotor entropy for soft modes, at 1 mol/L. Each state is the lowest arrangement that was found for it, with no symmetry number or entropy of conformers, so values are for one bond. Changes of conformer and of hydrogen bonds, the moves of protons away from an intermediate's centre or within the reactants' and products' complexes, and a metal's uptake of water are all taken to be fast.", "barriers_and_rates": "The barrier is the largest rise in free energy along the path, from the separate reactants, their complex, or any intermediate that is reached before that rise's top. B3LYP-D4, with estimated thermal terms, judges which minima off the path are so reached. But where such a minimum seemed deep enough to raise the barrier, and its way in lay within about 30 kJ/mol of that top, ωB97M-V at 25 °C settles it for all methods. Every method's barrier is along the path that is lowest by ωB97M-V, which needn't be its own lowest. Rates are Eyring's, with no tunnelling or recrossing. The continuum is that of pure water at 25 °C at every temperature, which is a rough stand-in for a hot or concentrated bath, and its own entropy is counted in the energy. Bringing molecules together costs a gas's entropy here, so a barrier from the separate reactants probably grows too fast with temperature, by roughly 15 kJ/mol in 100 K, and these rates give no reliable activation energy."}, "known_errors": "These calculations missed their check against measurements, in every method. On 31 measured rates of molecules in water, ωB97M-V's barriers are 13 kJ/mol (17%) off on average, which is over a hundredfold in rate. It orders 49 of 53 clearly different pairs of molecules' rates rightly, but its differences are about as far off as the measured ones are large. Against 19 etch rates of Si, Ge and their compounds, each taken as one site's barrier, it's 27 kJ/mol (30%) off, and orders only 16 of 21 clear pairs rightly, so it doesn't predict selectivities. Its 22 activation energies are 30 kJ/mol (51%) too low on average. No molecule tested an oxidation, fluoride's attack on Si, or any bond of Si or Ge but Si–O, and nothing tested HfO₂, ZrO₂, a low-k film or any III–V compound but AlN. For metals, ωB97M-V's barriers are 15 kJ/mol (29%) too low on average for eight exchanges on dissolved Al and Ga. Against nine etch rates of metals' oxides they are 44 (54%) too low, and order only 8 of 14 clear pairs rightly. The continuum alone hydrates a small ion too weakly, so with few waters the separate reactants lie too high, by tens of kJ/mol where there are none, and the levels above them are too low. The barrier can still be much higher, with so little water to carry a proton or hydrate the group that leaves. In our own tests, three new searches in place of the one, with an earlier and less thorough way of following them up, moved 102 barriers by 4 kJ/mol (6%) on average, 13 of them by over 10, and by at most 26. Converging and vibrating the structures again in a triple-zeta basis on every atom moved 21 smaller cases' barriers by 1.2 kJ/mol (1.4%) on average, and by at most 4. The forces leave out the grid's response. Adding it, on a finer grid, moved 34 structures' free energies by 0.3 kJ/mol on average (0.4% of a typical barrier), and by at most 3.", "separate_reactants": {"about": "The zero of every level is the cluster alone at 1 mol/L, and the etchant together with its waters at 1 mol/L, each in the continuum. Its metal has taken up no more water there, so the other levels include any that it then binds.", "cluster": {"centre": "Ta6", "centre's_charge": 2.02, "centre's_neighbours": [{"atoms": "Ta6–O5", "group": "O(Ta), which leaves", "length_ang": 1.925, "bond_order": 0.86, "charge": -0.82, "hydrogen_bonds_accepted": 0}, {"atoms": "Ta6–O7", "group": "O", "length_ang": 1.758, "bond_order": 1.72, "charge": -0.82, "hydrogen_bonds_accepted": 0, "angle_from_the_leaving_atom": 108}, {"atoms": "Ta6–O8", "group": "OH", "length_ang": 1.923, "bond_order": 0.92, "charge": -0.82, "hydrogen_bonds_accepted": 0, "angle_from_the_leaving_atom": 110}, {"atoms": "Ta6–O9", "group": "OH", "length_ang": 1.923, "bond_order": 0.91, "charge": -0.82, "hydrogen_bonds_accepted": 0, "angle_from_the_leaving_atom": 110}], "highest_filled_eV": -11.182, "lowest_empty_eV": 0.544}, "etchant_with_its_waters": {"molecules": "F⁻ + H₂O", "highest_filled_eV": -10.599}}, "mechanism": "binding first: the metal takes a new group, beside its waters or in place of one, and the bond breaks afterwards", "lowest_path_found": [{"point": "the reactants' complex", "molecules": "Ta₂H₆O₈ + F⁻", "free_energy_at_25_C_kJ_per_mol": {"ωB97M-V": -42.0, "PBE0-D3(BJ)": -42.4, "r²SCAN-D4": -52.1, "LC-ωPBE-D3(BJ)": -39.8, "ωB97M-V in C-PCM": -61.9}, "energy_without_thermal_terms_by_ωB97M-V_kJ_per_mol": -95.6, "centre": "Ta6", "centre's_charge": 1.98, "centre's_neighbours": [{"atoms": "Ta6–O5", "group": "O(Ta), which leaves", "length_ang": 1.896, "bond_order": 0.95, "charge": -0.84, "hydrogen_bonds_accepted": 0}, {"atoms": "Ta6–O7", "group": "O", "length_ang": 1.775, "bond_order": 1.65, "charge": -0.86, "hydrogen_bonds_accepted": 0, "angle_from_the_leaving_atom": 110}, {"atoms": "Ta6–O8", "group": "OH", "length_ang": 1.913, "bond_order": 0.95, "charge": -0.86, "hydrogen_bonds_accepted": 0, "angle_from_the_leaving_atom": 109}, {"atoms": "Ta6–O9", "group": "OH", "length_ang": 1.936, "bond_order": 0.87, "charge": -0.84, "hydrogen_bonds_accepted": 0, "angle_from_the_leaving_atom": 110}]}, {"point": "saddle 1", "what": "Between the two ends of its descents, Ta6–F10 forms.", "unstable_mode_per_cm": "84i", "that_mode_mostly_changes": ["Ta6–F10"], "free_energy_at_25_C_kJ_per_mol": {"ωB97M-V": -43.1, "PBE0-D3(BJ)": -39.9, "r²SCAN-D4": -52.6, "LC-ωPBE-D3(BJ)": -39.4, "ωB97M-V in C-PCM": -71.9}, "energy_without_thermal_terms_by_ωB97M-V_kJ_per_mol": -94.0, "note": "By ωB97M-V, with the thermal terms, it lies under a neighbouring minimum, and so is no barrier from that side.", "centre": "Ta6", "centre's_charge": 1.97, "centre's_neighbours": [{"atoms": "Ta6–O5", "group": "O(Ta), which leaves", "length_ang": 1.896, "bond_order": 0.95, "charge": -0.84, "hydrogen_bonds_accepted": 0}, {"atoms": "Ta6–O7", "group": "O", "length_ang": 1.769, "bond_order": 1.68, "charge": -0.83, "hydrogen_bonds_accepted": 0, "angle_from_the_leaving_atom": 108}, {"atoms": "Ta6–O8", "group": "OH", "length_ang": 1.934, "bond_order": 0.9, "charge": -0.86, "hydrogen_bonds_accepted": 0, "angle_from_the_leaving_atom": 111}, {"atoms": "Ta6–O9", "group": "OH", "length_ang": 1.933, "bond_order": 0.88, "charge": -0.84, "hydrogen_bonds_accepted": 0, "angle_from_the_leaving_atom": 110}, {"atoms": "Ta6–F10", "group": "F", "length_ang": 3.119, "bond_order": 0.04, "charge": -0.69, "hydrogen_bonds_accepted": 2, "angle_from_the_leaving_atom": 78}]}, {"point": "intermediate 1", "what": "an intermediate with the bond whole, and a new group other than water on the metal", "molecules": "Ta₂H₆O₈F⁻", "free_energy_at_25_C_kJ_per_mol": {"ωB97M-V": -103.5, "PBE0-D3(BJ)": -91.6, "r²SCAN-D4": -106.7, "LC-ωPBE-D3(BJ)": -98.9, "ωB97M-V in C-PCM": -136.6}, "energy_without_thermal_terms_by_ωB97M-V_kJ_per_mol": -161.7, "centre": "Ta6", "centre's_charge": 1.98, "centre's_neighbours": [{"atoms": "Ta6–O5", "group": "O(Ta), which leaves", "length_ang": 1.948, "bond_order": 0.82, "charge": -0.85, "hydrogen_bonds_accepted": 0}, {"atoms": "Ta6–O7", "group": "O", "length_ang": 1.776, "bond_order": 1.62, "charge": -0.87, "hydrogen_bonds_accepted": 0, "angle_from_the_leaving_atom": 102}, {"atoms": "Ta6–O8", "group": "OH", "length_ang": 2.04, "bond_order": 0.62, "charge": -0.85, "hydrogen_bonds_accepted": 1, "angle_from_the_leaving_atom": 85}, {"atoms": "Ta6–O9", "group": "OH", "length_ang": 1.985, "bond_order": 0.75, "charge": -0.89, "hydrogen_bonds_accepted": 0, "angle_from_the_leaving_atom": 92}, {"atoms": "Ta6–F10", "group": "F", "length_ang": 1.98, "bond_order": 0.59, "charge": -0.6, "hydrogen_bonds_accepted": 0, "angle_from_the_leaving_atom": 155}]}, {"point": "saddle 2", "what": "Between the two ends of its descents, Ta6–O5 breaks.", "unstable_mode_per_cm": "64i", "that_mode_mostly_changes": ["O5–Ta6"], "free_energy_at_25_C_kJ_per_mol": {"ωB97M-V": -56.6, "PBE0-D3(BJ)": -48.5, "r²SCAN-D4": -62.9, "LC-ωPBE-D3(BJ)": -50.8, "ωB97M-V in C-PCM": -72.1}, "energy_without_thermal_terms_by_ωB97M-V_kJ_per_mol": -113.0, "centre": "Ta6", "centre's_charge": 1.95, "centre's_neighbours": [{"atoms": "Ta6–O5", "group": "O(Ta), which leaves", "length_ang": 3.213, "bond_order": 0.04, "charge": -0.8, "hydrogen_bonds_accepted": 1}, {"atoms": "Ta6–O7", "group": "O", "length_ang": 1.77, "bond_order": 1.68, "charge": -0.83, "hydrogen_bonds_accepted": 0, "angle_from_the_leaving_atom": 165}, {"atoms": "Ta6–O8", "group": "OH", "length_ang": 1.973, "bond_order": 0.8, "charge": -0.88, "hydrogen_bonds_accepted": 0, "angle_from_the_leaving_atom": 61}, {"atoms": "Ta6–O9", "group": "OH", "length_ang": 1.976, "bond_order": 0.79, "charge": -0.87, "hydrogen_bonds_accepted": 0, "angle_from_the_leaving_atom": 84}, {"atoms": "Ta6–F10", "group": "F", "length_ang": 1.991, "bond_order": 0.57, "charge": -0.61, "hydrogen_bonds_accepted": 0, "angle_from_the_leaving_atom": 78}, {"atoms": "Ta6–O11", "group": "OH", "length_ang": 2.049, "bond_order": 0.61, "charge": -0.87, "hydrogen_bonds_accepted": 1, "angle_from_the_leaving_atom": 84}]}, {"point": "the products' complex", "molecules": "TaH₃O₄F⁻ + TaH₃O₄", "free_energy_at_25_C_kJ_per_mol": {"ωB97M-V": -59.0, "PBE0-D3(BJ)": -55.5, "r²SCAN-D4": -68.2, "LC-ωPBE-D3(BJ)": -52.9, "ωB97M-V in C-PCM": -78.2}, "energy_without_thermal_terms_by_ωB97M-V_kJ_per_mol": -119.6, "centre": "Ta6", "centre's_charge": 2.01, "centre's_neighbours": [{"atoms": "Ta6–O5", "group": "OH(Ta), which leaves", "length_ang": 3.986, "bond_order": 0, "charge": -0.85, "hydrogen_bonds_accepted": 0}, {"atoms": "Ta6–O7", "group": "OH", "length_ang": 1.98, "bond_order": 0.77, "charge": -0.82, "hydrogen_bonds_accepted": 1}, {"atoms": "Ta6–O8", "group": "O", "length_ang": 1.782, "bond_order": 1.57, "charge": -0.82, "hydrogen_bonds_accepted": 1}, {"atoms": "Ta6–O9", "group": "OH", "length_ang": 2.012, "bond_order": 0.68, "charge": -0.86, "hydrogen_bonds_accepted": 1}, {"atoms": "Ta6–F10", "group": "F", "length_ang": 1.98, "bond_order": 0.6, "charge": -0.6, "hydrogen_bonds_accepted": 0}, {"atoms": "Ta6–O11", "group": "OH", "length_ang": 1.979, "bond_order": 0.78, "charge": -0.88, "hydrogen_bonds_accepted": 0}]}], "barrier": {"at_25_C_kJ_per_mol": {"ωB97M-V": 46.9, "PBE0-D3(BJ)": 43.1, "r²SCAN-D4": 43.8, "LC-ωPBE-D3(BJ)": 48.1, "ωB97M-V in C-PCM": 64.5}, "range_over_the_methods_kJ_per_mol": 21.4, "that_range_as_percent_of_ωB97M-V's_barrier": 46, "by_ωB97M-V_it_runs": "from intermediate 1 to saddle 2", "its_parts_by_ωB97M-V_kJ_per_mol": {"energy_in_a_vacuum": 74.1, "the_continuum": -25.4, "zero_point_energy": -3.0, "thermal_enthalpy": -1.9, "minus_T_times_entropy": 3.2}, "the_same_rise_by_the_structures'_B3LYP-D4_kJ_per_mol": 38.9}, "rates": [{"celsius": 25, "barrier_by_ωB97M-V_kJ_per_mol": 46.9, "log10_of_the_rate_per_second_with_1_mol_per_L_of_etchant": {"ωB97M-V": 4.6, "PBE0-D3(BJ)": 5.2, "r²SCAN-D4": 5.1, "LC-ωPBE-D3(BJ)": 4.4, "ωB97M-V in C-PCM": 1.5}}, {"celsius": 80, "barrier_by_ωB97M-V_kJ_per_mol": 47.5, "log10_of_the_rate_per_second_with_1_mol_per_L_of_etchant": {"ωB97M-V": 5.8, "PBE0-D3(BJ)": 6.4, "r²SCAN-D4": 6.3, "LC-ωPBE-D3(BJ)": 5.7, "ωB97M-V in C-PCM": 3.2}}], "net_reaction": {"about": "That bond's reaction with the neutral reagent, between separate molecules in the continuum with no explicit water, each at 1 mol/L but for water, which is pure. Against eight measured equilibria, ωB97M-V's net reactions are 28 kJ/mol (109%) too favourable for the four in which HF replaces a borate's OH, and 6 (47%) off on average for the rest. Against the NBS tables (Wagman et al., J. Phys. Chem. Ref. Data 11, Suppl. 2, 1982), ωB97M-V in SMD hydrates a lone HF 14 kJ/mol (43%) too weakly, and a water 4 kJ/mol (16%) too strongly, which by itself makes the side with HF too high.", "smiles": "F + [O]=[Ta]([OH])([OH])[O][Ta](=[O])([OH])[OH] >> [O]=[Ta]([OH])([OH])[F] + [O]=[Ta]([OH])([OH])[OH]", "free_energy_at_25_C_kJ_per_mol": {"ωB97M-V": -27.2, "PBE0-D3(BJ)": -24.6, "r²SCAN-D4": -29.8, "LC-ωPBE-D3(BJ)": -27.6, "CCSD(T)": -17.4, "ωB97M-V in C-PCM": -20.1}, "energy_without_thermal_terms_by_ωB97M-V_kJ_per_mol": -15.5}, "starts_in_the_search": 10910, "series": ["MO(OH)₂–OMO(OH)₂, in which what changes is the element M", "TaO(OH)₂–OTaO(OH)₂ with each etchant"], "structures_ang": {"the separate cluster": ["O -0.142 1.440 -2.378", "Ta -0.532 1.682 -0.681", "O -2.404 2.093 -0.513", "O 0.510 3.146 0.005", "O -0.118 0.062 0.274", "Ta 0.558 -1.716 0.570", "O 1.246 -2.305 -0.937", "O -0.866 -2.887 1.118", "O 1.922 -1.690 1.924", "H -3.028 2.115 -1.255", "H 1.171 3.635 -0.509", "H -1.169 -3.655 0.610", "H 2.852 -1.922 1.772"], "the reactants' complex": ["O 0.045 -2.415 -1.893", "Ta 0.918 -1.154 -1.022", "O 2.273 -2.234 -0.100", "O -0.181 0.626 -1.608", "O -0.047 -0.797 0.665", "Ta -0.969 0.180 2.003", "O -1.282 -0.871 3.399", "O -2.665 0.732 1.311", "O 0.075 1.717 2.547", "F -2.461 1.249 -1.154", "O 2.185 -0.410 -2.331", "H 2.924 -1.807 0.478", "H 0.048 0.993 -2.476", "H -1.195 0.886 -1.396", "H 0.392 1.864 3.451", "H 2.600 0.456 -2.198", "H -2.660 0.985 0.325"], "saddle 1": ["O -0.328 2.920 -0.526", "Ta -0.640 1.611 0.620", "O -0.430 2.476 2.370", "O 1.277 0.788 1.100", "O -0.676 -0.022 -0.500", "Ta -0.320 -1.680 -1.349", "O -1.863 -2.412 -1.808", "O 0.516 -2.931 -0.134", "O 0.768 -1.399 -2.923", "F 2.346 -1.112 0.167", "O -2.595 1.540 0.849", "H -0.341 1.969 3.191", "H 1.815 1.186 1.801", "H 1.784 -0.085 0.671", "H 0.490 -1.611 -3.827", "H -3.150 1.263 0.105", "H 1.349 -2.500 0.193"], "intermediate 1": ["O -2.302 -1.350 -1.785", "Ta -1.543 -0.110 -0.771", "O -1.647 1.422 -1.979", "O -1.204 -1.328 1.042", "O 0.387 -0.306 -0.841", "Ta 2.142 -0.171 -0.005", "O 3.129 -1.230 -1.034", "O 1.304 -1.274 1.493", "O 2.364 1.708 -0.605", "F 3.418 0.344 1.418", "O -2.840 0.657 0.526", "H -1.323 2.288 -1.686", "H -1.763 -1.137 1.811", "H -0.228 -1.353 1.348", "H 1.998 1.953 -1.468", "H -3.587 1.152 0.158", "H 1.696 -1.265 2.378"], "saddle 2": ["O -0.236 0.386 2.004", "Ta -1.498 -0.692 1.076", "O -3.013 0.396 0.573", "O -2.070 -2.139 2.220", "O -0.707 -1.320 -0.372", "Ta 1.635 0.684 -1.275", "O 2.825 1.629 -2.184", "O 0.563 -0.238 -2.651", "O 0.277 2.074 -0.924", "F 2.634 -1.018 -1.006", "O 2.001 0.831 0.736", "H -3.265 0.568 -0.348", "H -1.946 -3.076 2.005", "H -0.103 -0.816 -2.232", "H -0.414 1.948 -0.257", "H 2.657 0.197 1.063", "H 0.659 0.587 1.572"], "the products' complex": ["O -1.506 0.703 -2.274", "Ta -1.132 2.118 -1.022", "O -1.900 3.605 -1.607", "O 0.766 2.399 -0.897", "O -1.843 1.682 0.707", "Ta 0.613 -1.439 0.369", "O 1.723 0.200 0.354", "O -0.076 -1.353 -1.272", "O -0.631 -0.525 1.659", "F -0.259 -3.073 1.069", "O 2.253 -2.546 0.348", "H -1.444 0.867 1.129", "H 1.236 1.632 -0.466", "H -1.043 -0.143 -2.020", "H -1.217 -1.084 2.192", "H 2.208 -3.480 0.598", "H 2.253 0.438 1.131"]}, "run_times": ["search by a learned potential (OrbMol-v2) plus a model of solvation, 5 runs (4 to 17 atoms): 24 to 1,019 s each on 16 vCPUs (AMD EPYC, Intel Xeon).", "convergence of saddles, with the descents to their ends, by B3LYP-D4 in C-PCM water, in PySCF, 2 runs (17 atoms): 524 to 548 s each on 8 vCPUs (AMD EPYC).", "relaxation of the lowest candidates by B3LYP-D4 in C-PCM water, in PySCF, 4 runs (13 to 17 atoms): 358 to 655 s each on 8 vCPUs (AMD EPYC, Intel Xeon).", "vibrations by B3LYP-D4 in C-PCM water, in PySCF, 6 runs (13 to 17 atoms): 232 to 605 s each on 16 vCPUs (AMD EPYC, Intel Xeon).", "def2-TZVPD single points in PySCF, in four functionals in SMD water, and in ωB97M-V also in C-PCM and a vacuum, 10 runs (2 to 17 atoms): 11 to 1,186 s each on 4 vCPUs (AMD EPYC).", "search by a learned potential (OrbMol-v2) plus a model of solvation, 4 runs (2 to 8 atoms): 11 to 170 s each on 4 vCPUs (AMD EPYC).", "relaxation of the lowest candidates by B3LYP-D4 in C-PCM water, in PySCF, 4 runs (2 to 8 atoms): 12 to 116 s each on 4 vCPUs (AMD EPYC).", "vibrations by B3LYP-D4 in C-PCM water, in PySCF, 4 runs (2 to 8 atoms): 7 to 147 s each on 4 vCPUs (AMD EPYC, Intel Xeon)."]}